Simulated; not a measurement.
{"formula": "Ag2CdSiS4", "space_group": "Pmn2_1", "property": "a calculation that gave no result", "of": {"calculation": "a search for hops corrected by DFT", "settings": {"ion": "Ag", "by": "interstitial", "directions": 3}}, "method": {"name": "a search for hops corrected by DFT, for the crystal as relaxed in r²SCAN", "program": "UPET 0.3.1, and the DFT code"}, "notes": ["The remaining notes are on the crystal's structure and ground state.", "r²SCAN puts Cu's and Ag's filled d levels too high, so such a compound's gap is typically 0.6 to 1.1 eV too narrow, and can close."], "structure": {"cell": {"a": 7.649, "b": 7.043, "c": 6.607}, "sites": [["Ag", "4b", 0.2397, 0.1732, 0], ["Cd", "2a", 0, 0.3631, 0.4813], ["Si", "2a", 0, 0.6766, 0.9833], ["S", "2a", 0, 0.3945, 0.8677], ["S", "2a", 0, 0.6814, 0.3056], ["S", "4b", 0.2263, 0.828, 0.8799]], "relaxed_in": "r²SCAN", "starting_structure": "a calculated one from the Materials Cloud three-dimensional crystals database, as copied in the data set Massive Atomic Diversity"}, "ground_state": {"method": "r²SCAN", "program": "dft", "energy_above_hull_meV_per_atom": 0, "magnetic_order": "none"}, "notes_on_the_results": {"notes": ["No barrier is given for interstitial Ag in all three directions, since one candidate hop's saddle wasn't reached or wasn't sought, and the learned potential's rough energy halfway along it leaves open that this hop gives a lower path. The search ran in the learned potential PET-MAD, in a supercell of 64 atoms that repeats every 12.3 Å, with the crystal's lattice held. The interstitial is made by adding Ag⁺, against a uniform background charge. As the potential relaxes it in this supercell, without DFT, the interstitial can rest in several forms. Form A is at (0.00, 0.04, 0.66), with 5 S at 2.76 to 2.97 Å and 1 Cd at 2.90 Å. Form B, which is 0.21 eV higher, is a pair of Ag atoms 2.77 Å apart that share one Ag site. Form C, which is 0.25 eV higher, is at (0.00, 0.00, 0.23), with 3 S at 2.55 to 2.66 Å and 1 Si at 2.94 Å. Form D, which is 0.30 eV higher, is at (0.24, 0.50, 0.20), with 4 S at 2.56 to 2.90 Å and 2 Si at 2.77 to 3.10 Å. In r²SCAN, form A is the lowest, and form C is 0.19 eV higher, form B is 0.24 eV higher and form D is 0.33 eV higher. Energies are counted from the interstitial's lowest form, and the potential's values, in the same supercell, are in brackets. Those, and the lengths of the hops, come from structures that the potential relaxed and DFT didn't. The interstitial's hops calculated in r²SCAN are one from form A to form A, in which 2 atoms move together, by 3.07 and 2.67 Å, with its saddle at 0.23 eV (0.20); one from form A to form B, in which 2 atoms move together, by 1.72 and 1.43 Å, at 0.27 eV (0.24); one from form A to form B, in which 2 atoms move together, by 3.01 and 1.36 Å, at 0.27 eV (0.25); one from form A to form C, in which 2 atoms move together, by 2.67 and 2.65 Å, at 0.32 eV (0.36); one from form A to form C, of 2.84 Å in the bc plane, at 0.33 eV (0.31); one from form A to form D, in which 2 atoms move together, by 3.07 and 2.61 Å, at 0.34 eV (0.36); one from form A to form D, in which 2 atoms move together, by 2.67 and 2.61 Å, at 0.34 eV (0.32); one from form B to form D, in which 2 atoms move together, by 2.55 and 1.36 Å, at 0.34 eV (0.32); one from form C to form B, in which 2 atoms move together, by 2.28 and 1.43 Å, at 0.35 eV (0.36); one from form A to form C, in which 2 atoms move together, by 3.07 and 2.65 Å, at 0.38 eV (0.38); one from form B to form D, in which 2 atoms move together, by 1.66 and 1.36 Å, at 0.42 eV (0.38); one from form C to form D, in which 2 atoms move together, by 3.09 and 2.65 Å, at 0.42 eV (0.43); one from form C to form B, in which 3 atoms move together, by 2.89, 2.65 and 1.43 Å, at 0.44 eV (0.39); one from form A to form D, of 3.85 Å, at 0.44 eV (0.40). For the saddle at 0.42 eV, DFT's energy is that of a structure which the potential relaxed and DFT didn't. The potential's own energies, on structures that it relaxed and DFT didn't, give 0.38 eV in this supercell. Taken as they stand, DFT's give a path in all three directions at 0.42 eV. That figure fails a check, so it may be far off, and doesn't count as a value. In the supercell the potential has 0.20 eV for the saddle that limits its own easiest path, and on the same structures, with no atom moved, a second potential, PET-OMat, has 0.22 eV.", "In hindsight, the atoms don't move in step in the hops whose moves are 1.72 and 1.43 Å; and 2.55 and 1.36 Å, though they're said to move together. At the top of each path, at least one of them has under a third of the fastest one's pace, for the length of its move."]}, "run_times": {"this_calculation": ["The learned potential PET-MAD, relaxations and nudged elastic bands for an interstitial's hops (65 atoms, at least 29 paths, minima and saddles relaxed again with 257 atoms): 29 min on 16 vCPUs (AMD EPYC).", "The learned potential PET-MAD, finite-difference Hessian to precondition DFT's steps, 18 runs (65 atoms): 31 to 40 s each on 4 vCPUs (Intel Xeon), summing to 10 min.", "r²SCAN single point, 35 runs (65 atoms, 1 k-point, charged cell): 26 to 37 s each on 4 vCPUs (AMD EPYC), summing to 18 min.", "Together these used 9.6 vCPU-hours."]}}